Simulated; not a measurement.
{"formula": "Mn7GeN2", "space_group": "P4/mmm", "property": "magnetic ground state among collinear orders", "method": {"name": "r²SCAN", "program": "dft", "known_error": "On metals of V to Ni other than oxides and halides in our tests, it told rightly whether a magnet has a net moment or is an antiferromagnet in 82 of 96, made strong magnets' net moments 14% too large on average, and gave moments to 13 of 22 that have no magnetic order. Its competing phases and elements may have used any of our builds. Put on one zero, their energies agreed within 0.13 meV per atom in nine of ten, but about one magnetic run in fifty ended in another state."}, "notes": ["The moments are spins alone, and a site's is that within a sphere whose radius is about 0.4 of its atom's shortest bond.", "A label such as Mn1 counts that element's sites, in the structure's order.", "Moments that are too large can reverse the polarisation's sign, as they do in iron.", "In our tests r²SCAN made most magnetic metals' net moments too large, a few by over half. A weak moment can be several times too large, and even a large one may not be real.", "r²SCAN's large moments on Mn made several metals' volumes over 5% too large in our tests."], "caution": "Some of these results are doubtful; see the notes after them.", "structure": {"cell": {"a": 3.988, "c": 7.952}, "sites": [["Mn", "1a", 0, 0, 0], ["Mn", "1b", 0, 0, 0.5], ["Mn", "1c", 0.5, 0.5, 0], ["Mn", "4i", 0, 0.5, 0.2456], ["Ge", "1d", 0.5, 0.5, 0.5], ["N", "2g", 0, 0, 0.2467]], "relaxed_in": "r²SCAN", "starting_structure": "a calculated one, made by putting other elements into a structure from the Materials Project or the Crystallography Open Database and relaxing it with the learned potential PET-OMat"}, "values": {"magnetic_order": "ferrimagnetic", "kind_of_order_is_decided_in_this_method": true, "net_moment_μB_per_formula_unit": 2.61, "magnetisation_T": 0.24, "site_moments_μB": {"Mn1": -3.05, "Mn2": -3.24, "Mn3": -4.07, "Mn4": 3.09, "Ge": -0.04, "N": -0.03}, "spin_polarisation_at_fermi_level_percent": -18, "list_of_orders": [{"order": "the ground state's order (spins opposed in none of the Mn1–Mn3 pairs at 2.82 Å, none of the Mn4–Mn4 pairs at 2.82 Å, all of the Mn1–Mn4 pairs at 2.82 Å, none of the bridged Mn4–Mn4 pairs at 3.99 Å and none of the Mn1–Mn2 pairs at 4.01 Å)", "energy_meV_per_magnetic_atom": -117}, {"order": "spins opposed in all of the Mn1–Mn3 pairs at 2.82 Å, none of the Mn4–Mn4 pairs at 2.82 Å, none of the Mn1–Mn4 pairs at 2.82 Å, none of the bridged Mn4–Mn4 pairs at 3.99 Å and all of the Mn1–Mn2 pairs at 4.01 Å", "energy_meV_per_magnetic_atom": -106}, {"order": "spins opposed in all of the Mn1–Mn3 pairs at 2.82 Å, all of the Mn4–Mn4 pairs at 2.82 Å, half of the Mn1–Mn4 pairs at 2.82 Å, none of the bridged Mn4–Mn4 pairs at 3.99 Å and none of the Mn1–Mn2 pairs at 4.01 Å", "energy_meV_per_magnetic_atom": -97}, {"order": "spins opposed in half of the Mn1–Mn3 pairs at 2.82 Å, half of the Mn4–Mn4 pairs at 2.82 Å, half of the Mn1–Mn4 pairs at 2.82 Å, all of the bridged Mn4–Mn4 pairs at 3.99 Å and all of the Mn1–Mn2 pairs at 4.01 Å", "energy_meV_per_magnetic_atom": -32}, {"order": "parallel spins", "energy_meV_per_magnetic_atom": 0}]}, "ground_state": {"method": "r²SCAN", "program": "dft", "energy_above_hull_meV_per_atom": 20}, "notes_on_the_results": {"notes": ["By their coarse meshes of k-points, the list's energies can be several meV off.", "The polarisation is averaged over about 0.1 eV, and is negative since it favours the minority spin.", "Spins are opposed in all of the Mn1–Mn4 pairs at 2.79 Å and in all of the Mn3–Mn4 pairs at 2.79 Å. The pairs that N bridges at over 140° are Mn–N–Mn at 3.98 Å (179 to 180°), all parallel.", "This is the lowest state found from 34 collinear starts. The list's distances and energies, per Mn, are from rougher runs with fewer k-points, on the structure relaxed from parallel spins. With the two compared states relaxed and with the full k-points, this state lies 120 meV per Mn below parallel spins. The list leaves out further states, from −97 up."]}}